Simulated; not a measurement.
{"formula": "CuTa2Te4", "space_group": "Pm", "property": "relaxed structure and formation energy", "method": {"name": "r²SCAN", "program": "dft", "known_error": "On compounds other than oxides and halides in our tests, it missed measured formation enthalpies by 0.06 eV per atom and volumes by 1.6% on average. Its competing phases and elements may have used any of our builds. Put on one zero, their energies agreed within 0.13 meV per atom in nine of ten, but about one magnetic run in fifty ended in another state."}, "notes": ["A learned potential took the relaxation's first steps, and DFT finished it. No distortion of lower symmetry was looked for, except any that an order of spins or orbitals brings, so the crystal may be unstable against one.", "The values with spin–orbit coupling rest on a further run, with no atom moved. All the others leave it out.", "The hull is built from a list of measured and predicted phases of these elements, in the same method. Most of those were relaxed by a learned potential and then loosely by DFT, which in a few left the potential's cell as it was.", "In our tests the cohesive energies of 22 transition metals missed by 0.4 eV per atom on average, and a compound carries its elements' errors in proportion.", "The states at the Fermi level are averaged over about 0.1 eV.", "A label such as Ta1 counts that element's sites, in the structure's order.", "The formation energy is relative to fcc Cu, bcc Ta and trigonal Te.", "Our list of phases has no other structure of this formula, so none was compared."], "values": {"formation_energy_eV_per_atom": -0.336, "energy_above_hull_meV_per_atom": 49, "cohesive_energy_eV_per_atom": 4.46, "band_gap_eV": 0.0, "states_at_fermi_level_per_eV_per_atom": 0.42, "unenhanced_sommerfeld_coefficient_mJ_per_K2_per_mol_of_atoms": 0.98, "density_g_per_cm3": 8.99, "volume_Å3_per_atom": 24.69, "magnetic_order": "none", "formation_energy_with_spin_orbit_eV_per_atom": -0.333, "band_gap_with_spin_orbit_eV": 0.0, "states_at_fermi_level_with_spin_orbit_per_eV_per_atom": 0.4, "dimensions_of_bonding": 3, "is_polar": true, "nearest_neighbours_Å": {"Cu–Te": 2.58, "Ta–Te": 2.73}, "neighbours": {"Cu": "4 Te (2 at 2.58 and 2 at 2.61 Å) and 1 Ta at 3.01 Å [CuTe₄, with angles of 90, 102, 107 and 126°]", "Ta1": "6 Te at 2.77 to 3.01 Å, 1 Cu at 3.01 Å and 4 Ta (2 at 3.06 and 2 at 3.69 Å) [TaTe₆ octahedron, angles 75 to 112°]", "Ta2": "6 Te at 2.73 to 2.96 Å and 4 Ta (2 at 3.06 and 2 at 3.69 Å) [TaTe₆ octahedron, angles 76 to 114°]", "Te1 and Te2": "1 Cu at 2.58 Å and 3 Ta at 2.77 to 3.01 Å", "Te3": "3 Ta (1 at 2.73 and 2 at 2.77 Å)", "Te4": "2 Cu at 2.61 Å (90° apart) and 3 Ta (2 at 2.89 and 1 at 2.96 Å)"}, "shortest_distances_of_other_pairs_Å": {"Cu–Cu": 3.69}, "lowest_mixture_of_other_formulas": [{"formula": "Ta2Te3", "space_group": "C2/m", "share_of_atoms": 0.476, "formation_energy_eV_per_atom": -0.421, "structure_is_from": "the Materials Project"}, {"formula": "Cu3TaTe4", "space_group": "P-43m", "share_of_atoms": 0.381, "formation_energy_eV_per_atom": -0.326, "structure_is_from": "the Materials Project"}, {"formula": "TaTe2", "space_group": "C2/m", "share_of_atoms": 0.143, "formation_energy_eV_per_atom": -0.425, "structure_is_from": "the Materials Project"}], "energy_above_that_mixture_meV_per_atom": 49}, "structure": {"cell": {"a": 6.704, "b": 3.689, "c": 7.346, "beta": 107.94}, "sites": [["Cu", "1a", 0, 0, 0], ["Ta", "1a", 0.2236, 0, 0.4233], ["Ta", "1b", 0.5843, 0.5, 0.4112], ["Te", "1a", 0.4044, 0, 0.1277], ["Te", "1a", 0.9002, 0, 0.6313], ["Te", "1b", 0.4144, 0.5, 0.7042], ["Te", "1b", 0.9055, 0.5, 0.2103]], "relaxed_in": "r²SCAN", "before_relaxation": {"source": "a calculated one, made by putting other elements into a structure from the Materials Project or the Crystallography Open Database and relaxing it with the learned potential PET-OMat", "space_group": "Pm", "cell": {"a": 6.748, "b": 3.649, "c": 7.429, "beta": 108.46}, "sites": [["Cu", "1a", 0, 0, 0], ["Ta", "1a", 0.2281, 0, 0.4237], ["Ta", "1b", 0.5862, 0.5, 0.4145], ["Te", "1a", 0.4042, 0, 0.1269], ["Te", "1a", 0.9071, 0, 0.6323], ["Te", "1b", 0.4226, 0.5, 0.7091], ["Te", "1b", 0.903, 0.5, 0.2147]]}}, "notes_on_the_results": {"notes": ["Through its 4 Te, Cu shares a face with 1 Ta, and corners with 2 Cu (Cu–Te–Cu 90°) and 9 Ta. Through its 6 Te, Ta1 shares a face with 1 Cu, edges with 6 Ta, and corners with 3 Cu. Through its 6 Te, Ta2 shares edges with 6 Ta, and corners with 6 Cu.", "No lower state came from starting with parallel or opposed spins."]}, "run_times": {"relaxation_and_ground_state": ["The learned potential PET-MAD, first guess at the structure, which DFT may not use (7 atoms): 18 s on 4 vCPUs (Intel Xeon).", "r²SCAN single point, 8 runs (7 atoms): from 12 s (192 k-points, light settings) to 36 s (192 k-points, spin-polarised, light settings) on 4 vCPUs (AMD EPYC), summing to 3.3 min.", "r²SCAN single point, 4 runs (14 atoms, spin-polarised, light settings): from 18 s to 22 s (both of those: 96 k-points) on 16 vCPUs (AMD EPYC), summing to 82 s.", "r²SCAN relaxation (7 atoms, 210 k-points, 8 steps): 19 s on 16 vCPUs (AMD EPYC).", "r²SCAN single point with band energies (7 atoms, 270 k-points, bands at 366 k-points): 17 s on 16 vCPUs (AMD EPYC).", "r²SCAN single point with density of states (7 atoms, 120 k-points, 960-point k-mesh for the density of states): 14 s on 16 vCPUs (AMD EPYC).", "r²SCAN+SOC single point with density of states (7 atoms, 120 k-points, 960-point k-mesh for the density of states): 40 s on 16 vCPUs (AMD EPYC).", "Together these used 60 vCPU-minutes."]}}